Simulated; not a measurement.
{"formula": "Sr2MgRhO6", "space_group": "I4/m", "property": "refractive index and optical absorption", "method": {"name": "r²SCAN by independent particles, moved to HSE06's gap, without excitons, local fields, phonons or spin–orbit coupling", "program": "dft", "known_error": "We have no test on magnets, and in our tests on 54 other crystals with direct gaps over 1.2 eV, it missed the refractive index measured below the gap by 3% on average."}, "notes": ["The onsets share the error of HSE06's gap. In our one test on a magnet of a 4d or 5d metal HSE06's gap was about 2 eV wider than the measured one, and in 44 magnetic insulators of 3d metals it missed by 0.7 eV on average.", "The remaining notes are on the crystal's structure and ground state.", "r²SCAN can choose the wrong magnetic order, or give one to a crystal that really has none."], "caution": "Some of these results are doubtful; see the notes after them.", "values": {"refractive_index_at_long_wavelengths": 2.96, "electronic_permittivity": 8.76, "refractive_index_at_589_nm": 2.18, "refractive_index_at_589_nm_by_polarisation": {"across c": 2.37, "along c": 1.76}, "birefringence_at_long_wavelengths": 0.053, "birefringence_at_589_nm": 0.608, "abbe_number": null, "onset_of_direct_absorption_at_1_per_μm_eV": 1.34, "onset_above_band_gap_eV": 0.33, "onset_of_direct_absorption_at_10_per_μm_eV": 1.64, "direct_absorption_at_589_nm_per_μm": 58, "efficiency_of_an_ideal_solar_cell_0.5_μm_thick_by_direct_absorption_percent": 24.5}, "structure": {"cell": {"a": 5.534, "c": 7.922}, "sites": [["Sr", "4d", 0, 0.5, 0.25], ["Mg", "2a", 0, 0, 0], ["Rh", "2b", 0, 0, 0.5], ["O", "4e", 0, 0, 0.2576], ["O", "8h", 0.2241, 0.2914, 0]], "relaxed_in": "r²SCAN", "starting_structure": "a calculated one from the Alexandria database"}, "ground_state": {"method": "r²SCAN", "program": "dft", "energy_above_hull_meV_per_atom": 0, "magnetic_order": "antiferromagnetic"}, "notes_on_the_results": {"notes": ["Every transition is moved up by 0.72 eV, which makes the least direct gap 1.01 eV, as in HSE06. That is also its band gap.", "The transition across r²SCAN's least direct gap is forbidden or nearly so: its Kane energy 2|p|²/m is under 0.01 eV. The first transition at that point whose mean Kane energy is 1 eV or more lies 0.58 eV higher.", "Direct absorption that is under 1 per μm, but can still matter in a thick piece, begins at the least direct gap of 1.01 eV.", "Some polarisation reaches 1 per μm at 1.22 eV, and at 1.59 eV all of them do, a spread of 0.37 eV. By axis, it is first reached at 1.22 eV across c and 1.59 eV along c.", "Up to 8 eV, the mean ε₂, smoothed, has peaks of 20 at 1.9 eV, 4.4 at 5.3 eV and 3.9 at 7.5 eV.", "Light of 589 nm lies above the direct gap, so the index there is the real part of a complex one, which we haven't tested and which can change fast with the wavelength. The mean index doesn't rise from 656 nm to 486, where it is 3.67 and 1.76, so it has no Abbe number.", "Sunlight (AM1.5G) offers 47.6 mA/cm² above the band gap of 1.01 eV, of which a film 500 nm thick on a mirror, with no reflection at its front, absorbs 37.3. With only the radiative loss of a perfect absorber with that gap, a film's efficiency would be 24.5%. That is as uncertain as the absorption near the edge.", "The shift exceeds the gap that it corrects, so the strength of the absorption near the edge is uncertain. Where that absorption is strong, the index is uncertain too, even at long wavelengths. In a magnet one shift for all transitions is crude, and those within an ion's own shell, which colour many such crystals, are missing.", "HSE06 can hold up moments and open a false gap in a compound of a 4d or 5d metal that is really a metal, as many ruthenates and molybdates are.", "The remaining notes are on the crystal's structure and ground state.", "Without a U, the gap in r²SCAN of a compound with moments on an open d shell can be several times too narrow.", "The ground state leaves out spin–orbit coupling, which is strong on Rh, and can change or remove the moments, and with them the order and any gap."]}, "run_times": {"this_property": ["HSE06 single point (20 atoms, 32 k-points, spin-polarised): 21 s on 16 vCPUs (AMD EPYC).", "r²SCAN single point with independent-particle optics, 2 runs (20 atoms, 150 k-points, spin-polarised): 22 s (1 k-point for the optics, 54 empty bands) and 7.2 min (85 empty bands) on 16 vCPUs (AMD EPYC).", "Together these used 2.1 vCPU-hours."]}}